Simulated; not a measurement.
{"formula": "Ba2HfTiO6", "space_group": "P4mm", "property": "Bader charges", "method": {"name": "r²SCAN, with Bader's analysis of the density", "program": "our DFT code", "known_error": "In our tests on over 100 crystals, our DFT code's and VASP's mean charges of an element differed by 0.01 e in the median, and by about 0.3 e at most, in perchlorates, where our DFT code's match a calculation with all the electrons."}, "notes": ["Sites are numbered by element in the order of the structure's list, and are given only where an element's atoms differ by 0.05 e or more.", "A Bader charge is not an oxidation state: in a salt it's usually smaller, and in an alloy it also counts how the atoms share the space.", "Our own script averages the atoms' charges, and gives any maximum of the density on a bond between two like atoms of a non-metal or metalloid to those atoms.", "The values leave out spin–orbit coupling.", "The remaining notes are on the crystal's structure and ground state.", "The gap in r²SCAN is typically 20 to 30% too narrow, by our tests."], "structure": {"cell": {"a": 5.75, "c": 4.173}, "sites": [["Ba", "2c", 0.5, 0, 0], ["Hf", "1a", 0, 0, 0.4912], ["Ti", "1b", 0.5, 0.5, 0.529], ["O", "1a", 0, 0, 0.9874], ["O", "1b", 0.5, 0.5, 0.9613], ["O", "4d", 0.257, 0.257, 0.4826]], "relaxed_in": "r²SCAN", "starting_structure": "a calculated one, made by putting other elements into a structure from the Materials Project or the Crystallography Open Database and relaxing it with the learned potential PET-OMat"}, "values": {"mean_charges_e": {"Ba": 1.58, "Hf": 2.66, "Ti": 2.31, "O": -1.35}, "charges_of_unlike_sites_e": {"O1": -1.42, "O2": -1.26, "O3": -1.36}, "mean_basin_volumes_Å3": {"Ba": 21.4, "Hf": 9.8, "Ti": 7.1, "O": 13.1}}, "ground_state": {"method": "r²SCAN", "program": "our DFT code", "energy_above_hull_meV_per_atom": 2, "magnetic_order": "none"}, "run_times": {"this_property": ["Our DFT code, r²SCAN single point with Bader charges (10 atoms, 300 k-points): 29 s on 4 vCPUs (AMD EPYC)."]}}